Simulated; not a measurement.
{"formula": "CoCl2", "space_group": "R-3m", "property": "relaxed structure and ground state", "method": {"name": "LDA", "program": "dft", "in_general": "The crystal is relaxed with density functional theory in a plane-wave PAW code, using LDA, the local density approximation, with spin. DFT starts from a learned potential's guess (PET-MAD or PET-OMat) where that lies near the starting structure, and from the starting structure too where the guess goes far. A few collinear magnetic orders are tried wherever a moment survives, and the relaxation keeps the starting symmetry unless such an order lowers it. All this is at 0 K, for perfectly ordered crystals, without zero-point energy, spin–orbit coupling, a Hubbard U or long-range dispersion forces.", "caveats": ["The ground state's runs didn't search the filling of the open d or f shell, so a state of lower energy, perhaps with a gap, may have been missed.", "Its PAW files were made for PBE, and in tests two programs' LDA formation energies typically differed by 0.01 eV per atom, and by 0.02 in oxides."]}, "caution": "Some of these results are doubtful; see the notes after them.", "structure": {"cell": {"a": 3.354, "c": 16.713}, "sites": [["Co", "3a", 0, 0, 0], ["Cl", "6c", 0, 0, 0.2537]], "relaxed_in": "LDA", "starting_structure": "a measured one from the Crystallography Open Database", "before_relaxation": {"space_group": "R-3m", "cell": {"a": 3.543, "c": 17.431}, "sites": [["Co", "3a", 0, 0, 0], ["Cl", "6c", 0, 0, 0.25]]}}, "values": {"volume_Å3_per_atom": 18.09, "density_g_per_cm3": 3.97, "formation_energy_eV_per_atom": -0.672, "band_gap_eV": 0.0, "magnetic_order": "antiferromagnetic", "net_spin_moment_μB_per_formula_unit": 0.0, "largest_atomic_spin_moment_μB": 2.38}, "measured": ["Measured at an unlisted temperature: a = 3.543 Å and c = 17.431 Å (Zeitschrift für Kristallographie 88, 136, 1934; COD 1011293). Cells that old were often given in kX units, and so may be 0.2% too short. The relaxed volume is 14.1% smaller. In the measured cell, the relaxed fractional coordinates put every atom within 0.07 Å of its measured place."], "notes_on_the_results": {"notes": ["Relaxed CoCl₂: space group R-3m, 3 atoms in the primitive cell, 18.09 Å³ per atom, 3.97 g/cm³", "Neighbours: Co has 6 Cl at 2.35 Å [CoCl₆ octahedron]. Cl has 3 Co at 2.35 Å. The shortest Co–Co distance is 3.35 Å.", "The strongest bonds, judged by their lengths, form layers, and the shortest contact between those is Cl–Cl at 3.49 Å.", "DFT ends in this structure both from the starting structure and from a learned potential's guess.", "Formation energy: −0.672 eV per atom, from ferromagnetic hcp Co (space group P6_3/mmc) and Cl₂ molecules.", "Magnetism: antiferromagnetic, with no net moment. Spins are parallel out to 5.81 Å, and opposed in all of the Co–Co pairs at 5.90 Å and in none at 6.71 Å. The spins form alternating (001) layers, 5.6 Å apart. The moments within atomic spheres, whose radii are about 0.4 of each atom's shortest bond and so grow with it, are Co ±2.38, Cl ±0.21 μB.", "This is the lowest state found from 12 collinear starts. On the structure relaxed from parallel spins, rougher runs with fewer k-points give the states these energies in meV per Co, by the share of Co–Co pairs that are opposed: this order (none at 3.35 Å, none at 5.81 Å and all at 5.97 Å), −9.9; parallel, 0; 1/3 at 3.35 Å, 2/3 at 5.81 Å and 1/6 at 5.97 Å, +10.1; 2/3 at 3.35 Å, 1/3 at 5.81 Å and 2/3 at 5.97 Å, +19.4. With each relaxed and with the full k-points, this state lies 11.1 meV per Co below parallel spins. The list leaves out further states, from +19.8 up.", "The Co ions lie on a symmetry axis with their d level partly filled. Uniform strains that split it led to no clearly lower state, but no run started from a Jahn–Teller distortion that alternates from ion to ion. So LDA could have missed a gap that needs such a distortion, or an order of the orbitals or charges.", "Band gap (LDA): none, so it is a metal. The density of states at the Fermi level, averaged over about 0.1 eV, is 2.20 per eV per atom."]}, "run_times": {"this_calculation": ["LDA single point, 21 runs: from 1 s (3 atoms, 432 k-points, light settings) to 39 s (12 atoms, 128 k-points, spin-polarised, light settings) on 4 vCPUs (Intel Xeon), summing to 2.9 min.", "LDA single point (12 atoms, 400 k-points, spin-polarised, light settings): 13 s on 16 vCPUs (Intel Xeon).", "LDA relaxation, 6 runs (3 atoms): from 3 s (864 k-points, 2 steps) to 40 s (4,000 k-points, 6 steps) on 4 vCPUs (Intel Xeon), summing to 2.0 min.", "LDA relaxation, 2 runs (spin-polarised): 36 s (3 atoms, 4,000 k-points, 2 steps) and 98 s (6 atoms, 1,024 k-points, 7 steps) on 16 vCPUs (Intel Xeon).", "LDA single point with band energies (6 atoms, 1,024 k-points, bands at 208 k-points, spin-polarised): 13 s on 16 vCPUs (Intel Xeon).", "Together these used 63 vCPU-minutes."]}}